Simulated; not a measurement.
{"formula": "NiFeCr4S8", "space_group": "F-43m", "property": "magnetic ground state among collinear orders", "method": {"name": "r²SCAN", "program": "dft", "known_error": "On metals of V to Ni other than oxides and halides in our tests, it told rightly whether a magnet has a net moment or is an antiferromagnet in 82 of 96, made strong magnets' net moments 14% too large on average, and gave moments to 13 of 22 that have no magnetic order. Its competing phases and elements may have used one too. Put on one zero, their energies agreed within 0.13 meV per atom in nine of ten, but about one magnetic run in fifty ended in another state."}, "notes": ["The moments are spins alone, and a site's is that within a sphere whose radius is about 0.4 of its atom's shortest bond.", "A label such as S1 counts that element's sites, in the structure's order.", "The polarisation is averaged over about 0.1 eV.", "r²SCAN can give a metal moments that are too large, or that the real one lacks, and can choose the wrong order."], "caution": "Some of these results are doubtful; see the notes after them.", "structure": {"cell": {"a": 9.885}, "sites": [["Ni", "4a", 0, 0, 0], ["Fe", "4c", 0.25, 0.25, 0.25], ["Cr", "16e", 0.6267, 0.6267, 0.6267], ["S", "16e", 0.3827, 0.3827, 0.3827], ["S", "16e", 0.8682, 0.8682, 0.8682]], "relaxed_in": "r²SCAN", "starting_structure": "a calculated one from the Materials Project"}, "values": {"magnetic_order": "ferrimagnetic", "kind_of_order_is_decided_in_this_method": true, "net_moment_μB_per_formula_unit": 6.0, "magnetisation_T": 0.29, "site_moments_μB": {"Ni": -1.08, "Fe": -3.43, "Cr": 2.71, "S1": -0.13, "S2": -0.13}, "spin_polarisation_at_fermi_level_percent": 100, "whole_band_gap_of_the_insulating_spin_eV": 0.91, "list_of_orders": [{"order": "the ground state's order (spins opposed in none of the Cr–Cr pairs at 3.43 Å, none at 3.53 Å, all of the Cr–Ni pairs at 4.03 Å and all of the Cr–Fe pairs at 4.05 Å)", "energy_meV_per_magnetic_atom": -120}, {"order": "Cr opposed to Fe (spins opposed in none of the Cr–Cr pairs at 3.43 Å, none at 3.53 Å, none of the Cr–Ni pairs at 4.03 Å and all of the Cr–Fe pairs at 4.05 Å) (0.7 μB on Ni)", "energy_meV_per_magnetic_atom": -89}, {"order": "spins opposed in none of the Cr–Cr pairs at 3.43 Å, all at 3.53 Å, half of the Cr–Ni pairs at 4.03 Å and none of the Cr–Fe pairs at 4.05 Å", "energy_meV_per_magnetic_atom": -81}, {"order": "spins opposed in all of the Cr–Cr pairs at 3.43 Å, all at 3.53 Å, half of the Cr–Ni pairs at 4.03 Å and half of the Cr–Fe pairs at 4.05 Å", "energy_meV_per_magnetic_atom": -60}, {"order": "parallel spins", "energy_meV_per_magnetic_atom": 0}]}, "ground_state": {"method": "r²SCAN", "program": "dft", "energy_above_hull_meV_per_atom": 0}, "notes_on_the_results": {"notes": ["By their coarse meshes of k-points, the list's energies can be several meV off.", "Spins are parallel out to 3.54 Å, and opposed in all of the Cr–Ni pairs at 4.09 Å and in all of the Cr–Fe pairs at 4.10 Å.", "This is the lowest state found from 30 collinear starts. The list's distances and energies, per Ni or Fe or Cr atom, are from rougher runs with fewer k-points, on one structure close to the final one. With the two compared states relaxed and with the full k-points, this state lies 82 meV per Ni or Fe or Cr atom below the state that parallel spins led to. Some spins of a parallel start turned over by themselves, so there is no relaxed parallel state to compare with. One of the rougher runs did end with its spins parallel on Fe and Cr with Ni opposed, at −45 on the list's scale. The list leaves out further states, from −68 up.", "A distortion to a lower symmetry strains the crystal by up to 2.0% and shifts atoms by up to 0.07 Å, which is averaged out in the structure that is given.", "It is a half-metal, with its gap in the minority spin.", "The ground state's bands, in r²SCAN, touch or overlap only slightly, and that functional can close a real gap."]}}